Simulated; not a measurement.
{"formula": "YZnSbO", "space_group": "P4/nmm", "property": "phonon spectrum", "method": {"name": "harmonic phonons by finite displacements in r²SCAN", "program": "The DFT code for the forces and phonopy 4.13 for the interpolation, with our own scripts for the force constants and sums", "known_error": "In our tests of r²SCAN on insulators without moments, the highest optical frequency at Γ, without any longitudinal shift, was typically 1.3% from the measured one (91 crystals) and the entropy at 298 K 1.2% (62), with nine in ten within about 6 and 4%, but one soft polar mode was 30% too low."}, "notes": ["The force constants are from frozen waves at 7 distinct wavevectors, on a superlattice that is at least 11 Å across.", "The LO–TO splitting is from Born charges and ε∞ found by perturbation theory with r²SCAN.", "The optical frequencies at Γ are without the shift of the longitudinal modes.", "The sums over the modes are given whether or not the crystal survives to each temperature, and leave out anharmonicity and thermal expansion.", "An instability between the calculated wavevectors could be missed, as could a weak one to a uniform strain.", "The Debye temperature is that of a Debye spectrum with the same mean frequency, and can lie far from the usual one, which rests on the sound waves.", "The dispersion's lines are in the reciprocal axes of the conventional cell, and run from Γ up to the wave that doubles the primitive cell. A point with * is interpolated, which is least sure for the lowest branches, and can make a real mode imaginary. At ζ = 0 the longitudinal modes have their shift for that direction.", "The values leave out spin–orbit coupling.", "The remaining notes are on the crystal's structure and ground state.", "With spin–orbit coupling a gap in r²SCAN is usually too narrow, so it needn't be nearer the real one than the gap without."], "caution": "The crystal's structure or ground state is in some doubt; see the notes after the results.", "values": {"has_imaginary_modes": false, "highest_frequency_cm-1": 535, "optical_frequencies_at_gamma_cm-1": [53, 53, 65, 65, 88, 123, 132, 132, 153, 159, 159, 163, 163, 202, 209, 330, 330, 334, 410, 462, 462], "highest_longitudinal_frequency_at_gamma_cm-1": 521, "frequencies_at_zone_boundary_cm-1": {"Z": [25, 25, 33, 33, 62, 76, 76, 78, 123, 131, 131, 157, 157, 157, 163, 163, 208, 218, 332, 332, 332, 461, 461, 521], "M": [35, 35, 83, 83, 103, 103, 120, 120, 131, 131, 144, 144, 167, 167, 190, 190, 250, 250, 306, 306, 312, 312, 535, 535], "X": [38, 38, 53, 53, 96, 96, 115, 115, 132, 132, 148, 148, 156, 156, 179, 179, 222, 222, 347, 347, 401, 401, 467, 467], "R": [38, 38, 53, 53, 91, 91, 116, 116, 132, 132, 149, 149, 157, 157, 181, 181, 221, 221, 338, 338, 401, 401, 475, 475], "A": [42, 42, 83, 83, 103, 103, 123, 123, 133, 133, 143, 143, 168, 168, 192, 192, 246, 246, 310, 310, 312, 312, 530, 530]}, "dispersion_cm-1": {"(ζ, 0, 0)": {"ζ = 0": [0, 0, 0, 53, 58, 65, 65, 89, 123, 132, 153, 154, 159, 159, 163, 163, 202, 209, 330, 334, 398, 410, 462, 462], "ζ = 1/8*": [16, 20, 43, 64, 66, 67, 75, 89, 121, 133, 151, 156, 159, 162, 163, 169, 199, 205, 333, 335, 396, 411, 458, 466], "ζ = 1/4*": [20, 39, 61, 65, 78, 88, 88, 102, 121, 137, 147, 151, 159, 163, 168, 183, 199, 206, 332, 351, 374, 434, 446, 473], "ζ = 3/8*": [25, 50, 55, 59, 83, 101, 112, 113, 119, 142, 143, 148, 154, 161, 175, 181, 214, 217, 337, 359, 375, 426, 454, 474], "ζ = 1/2": [38, 38, 53, 53, 96, 96, 115, 115, 132, 132, 148, 148, 156, 156, 179, 179, 222, 222, 347, 347, 401, 401, 467, 467]}, "(ζ, ζ, 0)": {"ζ = 0": [0, 0, 0, 53, 58, 65, 65, 89, 123, 132, 153, 154, 159, 159, 163, 163, 202, 209, 330, 334, 398, 410, 462, 462], "ζ = 1/8*": [26, 36, 47, 61, 74, 78, 85, 88, 114, 142, 149, 159, 160, 161, 166, 173, 196, 204, 321, 337, 387, 430, 445, 477], "ζ = 1/4*": [41, 51, 71, 80, 85, 92, 97, 107, 121, 139, 148, 155, 156, 168, 173, 189, 205, 218, 311, 333, 359, 400, 483, 504], "ζ = 3/8*": [36, 44, 82, 86, 102, 102, 104, 112, 131, 136, 139, 148, 164, 168, 185, 190, 236, 240, 305, 321, 328, 342, 522, 527], "ζ = 1/2": [35, 35, 83, 83, 103, 103, 120, 120, 131, 131, 144, 144, 167, 167, 190, 190, 250, 250, 306, 306, 312, 312, 535, 535]}, "(0, 0, ζ)": {"ζ = 0": [0, 0, 0, 53, 53, 65, 65, 108, 123, 132, 132, 153, 159, 159, 163, 163, 209, 217, 330, 330, 334, 462, 462, 521], "ζ = 1/8*": [7, 7, 18, 49, 49, 67, 67, 105, 123, 132, 132, 153, 158, 158, 163, 163, 209, 217, 330, 330, 333, 462, 462, 521], "ζ = 1/4*": [14, 14, 36, 43, 43, 72, 72, 97, 123, 132, 132, 155, 158, 158, 163, 163, 208, 218, 331, 331, 333, 461, 461, 521], "ζ = 3/8*": [21, 21, 37, 37, 53, 75, 75, 87, 123, 131, 131, 157, 157, 157, 163, 163, 208, 218, 332, 332, 332, 461, 461, 521], "ζ = 1/2": [25, 25, 33, 33, 62, 76, 76, 78, 123, 131, 131, 157, 157, 157, 163, 163, 208, 218, 332, 332, 332, 461, 461, 521]}}, "density_of_states": {"bin_width_cm-1": 40, "percent_of_modes": [3, 13, 18, 18, 15, 7, 1, 2, 9, 3, 2, 4, 4, 1]}, "mean_frequency_cm-1": 195, "mean_frequency_by_element_cm-1": {"Y": 157, "Zn": 126, "Sb": 109, "O": 387}, "debye_temperature_of_the_mean_frequency_K": 373, "widest_gap_cm-1": 55, "branch_groups": [{"branches": 18, "range_cm-1": [0, 250], "kinetic_energy_percent": {"Zn": 33, "Sb": 33, "Y": 32}}, {"branches": 6, "range_cm-1": [305, 535], "kinetic_energy_percent": {"O": 96}}], "zero_point_energy_meV_per_atom": 36.2, "vibrational_free_energy_meV_per_atom": {"50 K": 35, "100 K": 31, "200 K": 11, "298 K": -19, "600 K": -153, "1000 K": -389}, "vibrational_entropy_J_per_K_mol_atoms": {"50 K": 4.7, "100 K": 12.6, "200 K": 25.0, "298 K": 33.6, "600 K": 50.2, "1000 K": 62.7}, "isochoric_heat_capacity_J_per_K_mol_atoms": {"50 K": 7.9, "100 K": 14.8, "200 K": 20.6, "298 K": 22.7, "600 K": 24.3, "1000 K": 24.7}, "isochoric_specific_heat_at_298_K_J_per_g_K": 0.31, "mean_on_site_force_constant_N_per_m": {"Y": 157, "Zn": 71, "Sb": 106, "O": 149}, "rms_displacement_along_one_axis_at_298_K_Å": {"Y": 0.087, "Zn": 0.131, "Sb": 0.116, "O": 0.088}, "rms_displacement_along_one_axis_at_0_K_Å": {"Y": 0.039, "Zn": 0.052, "Sb": 0.042, "O": 0.056}, "rms_displacement_by_axis_at_298_K_Å": {"Y": {"c": 0.093, "perpendicular to c": 0.083}, "Zn": {"c": 0.144, "perpendicular to c": 0.123}, "Sb": {"c": 0.107, "perpendicular to c": 0.12}, "O": {"c": 0.1, "perpendicular to c": 0.082}}}, "structure": {"origin_choice": 2, "cell": {"a": 4.068, "c": 9.431}, "sites": [["Y", "2c", 0.25, 0.25, 0.3916], ["Zn", "2a", 0.75, 0.25, 0], ["Sb", "2c", 0.25, 0.25, 0.8122], ["O", "2b", 0.75, 0.25, 0.5]], "relaxed_in": "r²SCAN", "starting_structure": "a calculated one from the Alexandria database"}, "ground_state": {"method": "r²SCAN", "program": "dft", "energy_above_hull_meV_per_atom": 13, "magnetic_order": "none"}, "notes_on_the_results": {"notes": ["The zone's boundary is listed only where a wave doubles the cell. The softest mode there has 64% of its kinetic energy on Y and 21% on Sb, and moves the atoms mostly perpendicular to c.", "The remaining notes are on the crystal's structure and ground state.", "In r²SCAN, a gap as narrow as this crystal's is often half the real one, or less."]}, "run_times": {"this_property": ["r²SCAN single point (8 atoms, 512 k-points): 13 s on 4 vCPUs (AMD EPYC).", "r²SCAN single point, 30 runs: from 16 s (8 atoms, 512 k-points) to 1.9 min (32 atoms, 128 k-points) on 16 vCPUs (AMD EPYC), summing to 27 min.", "r²SCAN DFPT permittivity and Born charges with their ground state (8 atoms, 144 k-points, 784-point k-mesh for the density and further k-points of its own for the field's response): 60 s on 16 vCPUs (AMD EPYC).", "phonopy, phonon spectrum and thermal properties from given force constants (8 atoms): 2 s on 4 vCPUs (AMD EPYC).", "phonopy, phonon density of states from given force constants (8 atoms): 2 s on 4 vCPUs (AMD EPYC).", "phonopy, phonon dispersion from given force constants (8 atoms): 2 s on 4 vCPUs (AMD EPYC).", "Together these used 7.6 vCPU-hours."]}}